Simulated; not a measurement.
{"formula": "MoCoB", "space_group": "Pnma", "property": "Seebeck coefficient against doping and temperature", "of": {"carriers": "electrons"}, "method": {"name": "Boltzmann equation at a constant relaxation time, on r²SCAN's bands with spin–orbit coupling", "program": "The DFT code and BoltzTraP2 26.3.1", "known_error": "In our tests on six undoped semimetals at 300 K, it had the wrong sign in four, and missed the measured coefficients by 9 to 177 μV/K. In later tests with the DFT code on ScAs and WSi₂, whose bands overlap by over 1 eV, it had the right signs, and missed their small coefficients by up to 7 μV/K. Our only test on a doped crystal whose bands overlap by over 0.1 eV in r²SCAN was Cu₃SbSe₄, which is really a semiconductor, and there it missed measured coefficients by up to 340 μV/K."}, "notes": ["Each mass is that of one parabolic band with as many electrons and the same conductivity or Seebeck coefficient. Those are of the electrons alone, and count the undoped crystal's own among them.", "The values without an axis are for grains of all orientations side by side.", "While one sign of carrier conducts, the coefficient depends on how the relaxation time changes with energy, and not on its length. The second set of values has scattering in proportion to the density of states, which in doped crystals missed measurements by more, nearly always falling short, and sometimes had the wrong sign. Among undoped semimetals it had the measured sign in CoSi, NbP, NbAs, TaAs and ScAs, but on r²SCAN's bands not in Fe₂VAl.", "Doping only moves the Fermi level in the static crystal's bands, which is crude at 10²¹ per cm³. Phonon drag and polarons are left out, and whether the crystal can be so doped or so heated isn't calculated.", "The remaining notes are on the crystal's structure and ground state.", "r²SCAN puts the magnetic metals Cr, Fe and Co too low in energy beside many of their compounds, so one that has been made can seem unstable, most of all where that element is among its competing phases."], "caution": "Some of these results are doubtful; see the notes after them.", "values": {"net_doping_per_cm3": [1e+18, 1e+19, 1e+20, 1e+21], "seebeck_coefficient_microvolt_per_K": {"300 K": [7, 7, 5, -7], "600 K": [7, 7, 6, -8], "900 K": [4, 4, 3, -7]}, "seebeck_coefficient_with_scattering_by_density_of_states_microvolt_per_K": {"300 K": [7, 7, 8, 17], "600 K": [4, 4, 5, 10], "900 K": [-1, -1, -1, 1]}, "seebeck_coefficient_by_axis_microvolt_per_K": {"a": {"300 K": [1, 1, -2, -26], "600 K": [1, 1, -2, -23], "900 K": [-3, -3, -4, -16]}, "b": {"300 K": [-3, -3, -3, -9], "600 K": [-4, -4, -5, -13], "900 K": [-5, -5, -6, -15]}, "c": {"300 K": [26, 26, 25, 16], "600 K": [30, 30, 29, 18], "900 K": [26, 26, 25, 14]}}, "conductivity_over_relaxation_time_1e18_per_ohm_m_s": {"300 K": [73, 73, 73, 74], "600 K": [83, 83, 83, 83], "900 K": [94, 94, 94, 94]}, "conductivity_over_relaxation_time_by_axis_1e18_per_ohm_m_s": {"a": {"300 K": [54, 54, 54, 59], "600 K": [69, 69, 69, 71], "900 K": [82, 82, 82, 83]}, "b": {"300 K": [100, 100, 100, 110], "600 K": [110, 110, 110, 110], "900 K": [120, 120, 120, 120]}, "c": {"300 K": [64, 64, 63, 56], "600 K": [70, 70, 69, 65], "900 K": [78, 78, 77, 75]}}, "undoped_seebeck_coefficient_microvolt_per_K": {"300 K": 7, "600 K": 7, "900 K": 4}, "undoped_seebeck_coefficient_with_scattering_by_density_of_states_microvolt_per_K": {"300 K": 7, "600 K": 4, "900 K": -1}, "undoped_seebeck_coefficient_by_axis_microvolt_per_K": {"a": {"300 K": 2, "600 K": 1, "900 K": -3}, "b": {"300 K": -3, "600 K": -4, "900 K": -5}, "c": {"300 K": 26, "600 K": 30, "900 K": 26}}, "undoped_conductivity_over_relaxation_time_1e18_per_ohm_m_s": {"300 K": 73, "600 K": 83, "900 K": 94}, "undoped_conductivity_over_relaxation_time_by_axis_1e18_per_ohm_m_s": {"a": {"300 K": 54, "600 K": 69, "900 K": 82}, "b": {"300 K": 100, "600 K": 110, "900 K": 120}, "c": {"300 K": 64, "600 K": 70, "900 K": 78}}, "undoped_carriers_of_each_sign_per_cm3": {"300 K": 1.2e+21, "600 K": 1.6e+21, "900 K": 2.2e+21}, "fermi_level_above_the_conduction_band_bottom_eV": {"300 K": [0.24, 0.24, 0.25, 0.29], "600 K": [0.24, 0.24, 0.25, 0.28], "900 K": [0.25, 0.25, 0.25, 0.28]}, "conductivity_mass_in_electron_masses": {"300 K": [1.0, 1.0, 1.0, 1.2], "600 K": [1.2, 1.2, 1.2, 1.3], "900 K": [1.4, 1.4, 1.4, 1.5]}, "seebeck_mass_in_electron_masses": {"300 K": [1.9, 1.9, 2.0, 2.5], "600 K": [2.4, 2.4, 2.4, 2.7], "900 K": [2.8, 2.8, 2.8, 2.9]}, "highest_power_factor_over_relaxation_time_1e10_W_per_m_K2_s": {"300 K": 0.41, "600 K": 0.49, "900 K": 0.51}, "doping_at_that_power_factor_per_cm3": {"300 K": 1e+21, "600 K": 1e+21, "900 K": 1e+21}, "seebeck_coefficient_at_that_power_factor_microvolt_per_K": {"300 K": -7, "600 K": -8, "900 K": -7}, "overlap_of_these_bands_eV": 0.66}, "structure": {"cell": {"a": 5.708, "b": 3.223, "c": 6.565}, "sites": [["Mo", "4c", 0.027, 0.25, 0.174], ["Co", "4c", 0.143, 0.25, 0.5577], ["B", "4c", 0.2732, 0.25, 0.8755]], "relaxed_in": "r²SCAN", "starting_structure": "a measured one from the Crystallography Open Database"}, "ground_state": {"method": "r²SCAN", "program": "dft", "energy_above_hull_meV_per_atom": 5, "magnetic_order": "none"}, "notes_on_the_results": {"notes": ["The undoped crystal's own electrons and holes change the coefficient by 10 μV/K or more up to 10²¹ per cm³ at 300 K, up to 10²¹ at 600 K and up to 10²¹ at 900 K, and the second set's often at heavier doping and lower temperature too. Those values, of which some even have their sign reversed, hang on the overlap, and on giving electrons and holes the same relaxation time. r²SCAN can close a real gap. HSE06 gives these bands no gap.", "The bands have an overlap of 0.66 eV, against an overlap of 0.70 eV without spin–orbit coupling. A narrow gap or an overlap can change much with the method, and these results with it.", "Within 0.3 eV of their bottom, the conduction bands have minima at a point near k = (0.35, 0, 0.42) (4 valleys). Here k is in the reciprocal axes of the conventional cell. Valleys with a barrier of under 15 meV between them count as one.", "BoltzTraP2 interpolated the bands from 826 k-points that symmetry leaves distinct, and misses further points in and around the overlap by about 5 meV.", "If the real crystal has a gap, even HSE06 may leave it too narrow or closed, since the structure was relaxed without one, which can move the bonds that set it.", "The undoped values hang on the overlap, and the coefficient above all on the assumption that electrons and holes have the same relaxation time. At 900 K the two sets disagree even in its sign, so the bands alone don't settle it.", "The highest power factor is sought among the dopings of 10¹⁷ to 10²¹ per cm³ that give the coefficient the carriers' own sign, and leave the Fermi level within 0.5 eV of the overlap. At 300, 600 and 900 K it is still rising at one of those limits. At 300, 600 and 900 K its coefficient is under 100 μV/K in size, so the carriers' own conduction of heat would leave a poor thermoelectric."]}, "run_times": {"this_property": ["r²SCAN+SOC single point with band energies, 5 runs (12 atoms, 450 k-points): from 32 s (bands at 69 k-points) to 56 s (bands at 254 k-points) on 16 vCPUs (AMD EPYC), summing to 3.3 min.", "BoltzTraP2, band interpolation and Boltzmann transport (12 atoms, 20 bands, 826 irreducible k-points): 36 s on 4 vCPUs (Intel Xeon).", "BoltzTraP2, band interpolation and search for valleys (12 atoms, 20 bands, 826 irreducible k-points): 26 s on 4 vCPUs (Intel Xeon).", "Together these used 57 vCPU-minutes."]}}